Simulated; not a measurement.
{"formula": "KSnO(PO4)", "space_group": "Pna2_1", "property": "point defect", "of": {"defect": "Cl on O's site", "site": ["O", "4a", 0.2357, 0.5352, 0.6781]}, "method": {"name": "r²SCAN supercell at one k-point, searched from several starting structures in PBEsol, relaxed in VASP, given its energies by single points in our DFT code, corrected for its size, and set against HSE06's band edges", "program": "VASP 6.6.1 for the supercells' structures, with our DFT code for their energies, our DFT code for the band edges and the permittivity, and pydefect 0.10.1 for the correction", "known_error": "Twenty donors' levels were 0.15 eV from measured ones on average, but the seven deeper than 0.1 eV were 0.4 off and the worst 1.4; formation energies were 0.5 eV off for Schottky and Frenkel pairs, nearly all in halides, and a like calculation of neutral oxygen vacancies was 0.8 eV off. All those tests but the oxygen vacancies' had VASP's energies for the supercells, and not our DFT code's. The cells weren't relaxed again in our DFT code, which would usually change the energies only slightly."}, "notes": ["The remaining notes are on the crystal's structure and ground state.", "The gap in r²SCAN is typically 20 to 30% too narrow, by our tests."], "caution": "Some of these results are doubtful; see the notes after them.", "structure": {"cell": {"a": 13.192, "b": 6.553, "c": 10.789}, "sites": [["K", "4a", 0.1099, 0.1955, 0], ["K", "4a", 0.1271, 0.7757, 0.2575], ["Sn", "4a", 0.1271, 0.4978, 0.5536], ["Sn", "4a", 0.2482, 0.7548, 0.8029], ["P", "4a", 0.0009, 0.6575, 0.8035], ["P", "4a", 0.1762, 0.0012, 0.5508], ["O", "4a", 0.0133, 0.4884, 0.4151], ["O", "4a", 0.0135, 0.5212, 0.6868], ["O", "4a", 0.0923, 0.206, 0.2823], ["O", "4a", 0.0924, 0.7971, 0.8254], ["O", "4a", 0.1059, 0.8164, 0.529], ["O", "4a", 0.1073, 0.1859, 0.5739], ["O", "4a", 0.2282, 0.4847, 0.4168], ["O", "4a", 0.2357, 0.5352, 0.6781], ["O", "4a", 0.245, 0.0276, 0.4364], ["O", "4a", 0.2495, 0.9685, 0.6598]], "relaxed_in": "r²SCAN", "starting_structure": "a calculated one from the Materials Project"}, "values": {"host_band_gap_eV": 5.18, "stable_charges": null, "transition_levels": [{"charges": "+1/0", "above_valence_band_eV": null, "below_conduction_band_eV": null}, {"charges": "0/-1", "above_valence_band_eV": null, "below_conduction_band_eV": null}], "formation_energy_with_fermi_level_at_valence_band_top_eV": {"+1": -1.83, "0": null, "-1": 6.41}, "formation_energy_with_fermi_level_in_mid_gap_eV": 0.76, "growth_for_these_energies": {"favours_the_defect": "most", "chemical_potentials_from_elements_at_0_K_eV": {"Cl": -1.94, "O": -2.68}, "in_equilibrium_with": ["solid SnO₂ from the Materials Project", "solid KCl from the Materials Project", "solid KSn₂(PO₄)₃ from the Materials Project", "solid KSn₄(PO₄)₃ from the Materials Project"]}, "unpaired_electrons": {"+1": 0, "0": 1, "-1": 0}}, "ground_state": {"method": "r²SCAN", "program": "our DFT code", "energy_above_hull_meV_per_atom": 0, "magnetic_order": "none"}, "notes_on_the_results": {"notes": ["Charges from +1 to −3 were calculated, in a supercell of 128 atoms whose images lie 12.6 Å apart. There, at one mean-value k-point, away from Γ, VASP relaxed 20 defect structures with PBEsol, and then, with r²SCAN, the best at each charge that the defect held. A relaxation stops, often at its first step in the second functional, once it is predicted to gain under 4 meV more in the first or 8 meV in the second, and that gain is counted. One that runs out of steps may have up to 50 meV left. The size correction (after Kumagai and Oba) uses a static permittivity of 6.8 to 8.5 by axis. Of three sites it is on the one that is lowest at a charge of +1, by 1.18 and 1.63 eV in PBEsol. Its other charges were started only there, and on another site its levels may differ. Of the ten sites that O has, only three were calculated.", "Aligned by the mean electrostatic potential, HSE06's valence-band top lies 0.84 eV below r²SCAN's, and its conduction-band bottom 0.28 eV above r²SCAN's, whose gap is 4.07 eV with the supercell's settings. These values leave out spin–orbit coupling, which hardly changes the ground state's gap. Unless it is said below, a deep level stays put while those edges move, so its depth changes by that edge's shift.", "The formation energies and levels are from single points in our DFT code with r²SCAN, at the same k-point, on the structures that VASP relaxed: the perfect cell's and the defect's at charges of +1, 0, −1, −2 and −3, and also as the trapped electron distorts it. The elements' energies are our DFT code's too, as the chemical potentials are. The structures, the spins, the orbitals that decide which states count and the relaxation that follows a capture are VASP's. So are r²SCAN's own gap and band edges above.", "The charges' crossing (+1/−1) lies 4.12 eV above the valence-band top.", "At a charge of +1, it has 2 Sn at 2.50 Å, 2 O at 2.87 to 2.92 Å and 2 K at 3.00 to 3.46 Å, where O had 2 Sn at 1.98 Å, 2 K at 2.63 to 2.99 Å and 2 O at 2.77 to 2.80 Å, and lies 0.7 Å off the site, and one K atom has moved 1.2 Å away from the defect's site. At a charge of −1, it has 2 K at 2.75 to 2.97 Å, 1 Sn at 2.78 Å, 6 O at 2.92 to 3.26 Å and 1 P at 3.24 Å, where O had 2 Sn at 1.98 Å, 2 K at 2.63 to 2.99 Å and 3 O at 2.77 to 3.06 Å (of which 1 Sn is now 3.62 Å away), and lies 2.1 Å off the site, and one K atom has moved 1.6 Å away from the defect's site. At a charge of −2, with one unpaired electron and 54% of the atoms' spin on two Sn, it has 2 K at 2.76 to 2.91 Å, 1 Sn at 2.88 Å, 6 O at 2.93 to 3.34 Å and 1 P at 3.27 Å, where O had 2 Sn at 1.98 Å, 2 K at 2.63 to 2.99 Å and 2 O at 2.77 to 2.84 Å (of which 1 Sn is now 3.75 Å away), and lies 2.2 Å off the site, and one K atom has moved 1.6 Å away from the defect's site. At a charge of 0 the defect has the localised electron. 45% of its orbital is on one Sn, with 28% in all on three O and 9% on one Cl nearby. The Sn's 5 bonds to O, of 1.97 to 2.10 Å, lengthen by between 0.06 and 0.23 Å, and its bond to Cl, of 2.50 Å, lengthens by 0.23 Å.", "The following capture's numbers are only for information, and aren't settled, since the energy of one of its two charges isn't. At a charge of 0 the defect can capture a hole from the valence-band top, which frees 3.63 eV. The atoms then move, by 4.1 amu^½ Å in mass-weighted distance, and give 1.69 eV to phonons, so the emission peaks at 1.94 eV. Of that relaxation, 0.36 eV is the correction for the cell's size, mostly for the ions' polarisation beyond it. The motion and its forces are only those within the cell. By the forces that set off that motion, the phonons' mean energy is 65 meV, and so the Huang–Rhys factor is 26. That makes the band 0.78 eV wide at half its height in the cold, and 0.85 eV at 300 K. The two states' parabolas cross 0.56 eV up, which is the classical barrier to capture without light. Any error in HSE06's gap passes into these energies.", "At a charge of 0 the electron is loosely trapped. In our tests such ones came out up to 1.1 eV deeper than in HSE06, so that charge's energy and levels aren't settled. A charge more negative than −1 would be unusual for this defect, and isn't counted. Its last electrons may be trapped on the host's atoms beside it. Whether a charge more negative than −1 is stable isn't known, since that turns on an energy that this method can't give.", "These numbers aren't settled, and are only for information. The charges that came out stable are +1, 0, −1 and −2. With the Fermi level at the valence-band top, the formation energy came out at 1.80 eV at a charge of 0, 11.52 eV at −2 and 16.73 eV at −3. A localised carrier's energy is from an orbital of the distorted cell without it, and moves with its band edge from r²SCAN to HSE06. Counted from the valence-band top, the runs put the level (+1/0) at 3.63 eV, the level (0/−1) at 4.61 eV and the level (−1/−2) at 5.11 eV.", "Cl₂ and O₂ are taken as no richer than at 1000 K and 1 bar, and all else is at 0 K. With the Fermi level less than 1.83 eV above the valence-band top its energy is below zero, so it would form until it had pushed the Fermi level back. The supercell's shape and volume were held, and the strain around this Cl reaches its images, so the formation energies may be too high or too low.", "At a charge of −1 and −2 it has moved so far that it is really an interstitial beside a vacancy. Only the nearest neighbours are listed, so longer bonds may be left out. HSE06 often makes so wide a gap too narrow, by a few tenths of an eV or, in the widest, by over 2 eV, so levels may lie further from one edge or both than is given, and one just inside the true gap may be missed. The edges' error also passes into the formation energies of charged states, and of those with a shallow or localised carrier."]}, "run_times": {"this_property": ["Our DFT code, r²SCAN single point (64 atoms, 12 k-points): 13 s on 16 vCPUs (Intel Xeon).", "Our DFT code, HSE06 single point (64 atoms, 8 k-points): 2.7 min on 32 vCPUs (Intel Xeon).", "Our DFT code, r²SCAN single point with band energies (64 atoms, 45 k-points, bands at 4 k-points): 51 s on 16 vCPUs (Intel Xeon).", "Our DFT code, r²SCAN DFPT Γ-point phonons, permittivity and Born charges with their ground state (64 atoms, 12 k-points, further k-points of its own for the field's response): 6.8 min on 16 vCPUs (AMD EPYC).", "pydefect, finite-size charge corrections, 28 runs: 2 to 4 s each on 4 vCPUs, summing to 67 s.", "Our DFT code, r²SCAN single point, 7 runs (128 atoms, 1 k-point): from 80 s to 3.0 min (spin-polarised, charged cell) on 4 vCPUs (Intel Xeon), summing to 17 min.", "Our DFT code, r²SCAN single point with band energies (64 atoms, 45 k-points, bands at 12 k-points): 3.2 min on 4 vCPUs (Intel Xeon).", "Its runs, timed or not, include those on the perfect crystal, and any on an element, but not those behind its hull of competing phases."]}}